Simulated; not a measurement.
{"formula": "AcV3(BO3)4", "space_group": "R3", "property": "magnetocrystalline anisotropy and orbital moments", "method": {"name": "r²SCAN with spin–orbit coupling, in the projected form, by second variation, without the spins' canting", "program": "dft", "known_error": "Our tests hardly cover such a crystal, and so don't give its error. r²SCAN has no unique form for spins that can tilt. On 60 random magnets with small cells, in the DFT code but with older PAW data and coarser k-meshes, the spin–orbit part in its multicollinear form, which we trust less, differed from the projected form's by a median of 21%, and had the other sign for 6."}, "notes": ["With so heavy an element, second variation can be a third off a self-consistent result.", "An element's sites are numbered as they come in the structure.", "The remaining notes are on the crystal's structure and ground state.", "In our tests on oxides, the gap in r²SCAN with a U missed measured ones by 0.5 eV on average, and was about as often too wide as too narrow.", "r²SCAN+U can choose the wrong magnetic order, or give one to a crystal that really has none.", "With a U, an order of the d orbitals can distort a crystal far more than it really does."], "caution": "Some of these results are doubtful; see the notes after them.", "structure": {"cell": {"a": 9.679, "c": 7.77}, "sites": [["Ac", "3a", 0, 0, 0], ["V", "9b", 0.0074, 0.559, 0.0244], ["B", "3a", 0, 0, 0.5143], ["B", "9b", 0.1107, 0.3381, 0.8522], ["O", "9b", 0.0105, 0.5895, 0.5333], ["O", "9b", 0.0262, 0.2101, 0.205], ["O", "9b", 0.1327, 0.4354, 0.4866], ["O", "9b", 0.1447, 0.1424, 0.5173]], "relaxed_in": "r²SCAN+U (U = 1 eV on V)", "starting_structure": "a calculated one from the Alexandria database"}, "values": {"anisotropy_constant_MJ_per_m3": -0.025, "anisotropy_energy_meV_per_magnetic_atom": -0.011, "easy_plane_at_right_angles_to": "c", "direction_is_clear_of_the_known_error": false, "spin_magnetisation_T": 0.33, "orbital_moments_μB": {"spins along c": {"V": -0.028}, "spins along a": {"V": -0.027}}}, "ground_state": {"method": "r²SCAN+U", "program": "dft", "energy_above_hull_meV_per_atom": 28, "magnetic_order": "ferromagnetic"}, "notes_on_the_results": {"notes": ["These values may be far off, even in sign, since it is an insulator whose V has 2 of one spin's d orbitals, and none of the other's, over 80% full.", "Spin–orbit coupling is added to the collinear state by second variation. In r²SCAN the spin moments within atomic spheres are V 1.51 μB. This calculation leaves out the U, so its moments and gap differ from the ground state's. Without spin–orbit coupling, and on a rough k-mesh, the gap is about 0.9 eV.", "The spins come out lying in the plane at right angles to c. Along c they cost 0.0109 meV per magnetic atom more, so K = −0.0249 MJ/m³, to within about 0.0001 from the k-points and their smearing. K is less than semilocal functionals usually miss by in an insulator, so which direction is easier isn't settled.", "In meV per magnetic atom, the energy along a less that along c is made of −0.0173 from spin–orbit coupling in second variation and +0.0064 from the dipolar fields between the atoms (without a sample's shape). Half the change in each element's spin–orbit energy is Ac −0.0055, V −0.0112, B +0.0000, O −0.0003. That splits what two elements cause together equally between them, and would add up to the first part if second order were exact.", "Orbital moments are means over a site's atoms, projected on orthogonalised (Löwdin) atomic orbitals, in second variation, and positive where parallel to the atom's spin.", "The anisotropy field 2|K|/M would be 0.188 T, but no field, magnetic hardness or energy product is given as a value, since K's sign isn't settled.", "The dipolar part is summed over the spin density of the run without spin–orbit coupling. It leaves out each atom's field on itself, taking an atom to be all the points that lie nearest to it. With touching spheres as the atoms, it would be +0.0048 meV per magnetic atom, in place of +0.0064.", "In its projected form, r²SCAN sees the spin density only along the direction that is being tested, so a tilt of the spins away from that direction has no exchange field. Symmetry lets the spins cant when they lie along some of these directions. The projected form leaves out the energy of that canting, which can exceed the whole anisotropy, and reverse its sign. Second variation in the multicollinear form, which includes canting but can also give an ion a false anisotropy, above all one of spin ½, would make the whole energy along a less that along c −0.0155 meV per magnetic atom, in place of −0.0109.", "The finest k-mesh has 800 points, with a smearing of 0.05 eV. The directions are compared by their free energies at that smearing. The PAW data and the cutoff, of 594 eV, are the defaults of the DFT code.", "The anisotropy is for 0 K, and includes the dipolar energy. We haven't tested the orbital moments against measurements. The anisotropy belongs to the distorted crystal, and can be quite different in space group R32, with which the relaxation began.", "The remaining notes are on the crystal's structure and ground state.", "The crystal's relaxation began in space group R32 with 20 atoms in the primitive cell, and didn't keep that symmetry."]}, "run_times": {"this_property": ["r²SCAN single point, 2 runs (20 atoms, spin-polarised): 36 s (54 k-points) and 44 s (100 k-points) on 4 vCPUs (Intel Xeon).", "NumPy and SciPy, dipolar sum over the spin density: 15 s on 4 vCPUs (Intel Xeon).", "r²SCAN single point with force-theorem magnetic anisotropy, continued from the converged state, 2 runs (20 atoms, 100 k-points, 800-point k-mesh for the non-self-consistent bands, spin-polarised): 6.0 to 6.5 min each on 4 vCPUs (Intel Xeon).", "Together these used 56 vCPU-minutes."]}}